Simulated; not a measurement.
{"formula": "CoPt9In2", "space_group": "P4/mmm", "property": "relaxed structure and formation energy", "method": {"name": "r²SCAN", "program": "our DFT code", "known_error": "On magnetic metals in our tests, it missed measured formation enthalpies by 0.08 eV per atom and volumes by 2% on average. Its competing phases and elements may have used any of our builds. Put on one zero, their energies agreed within 0.13 meV per atom in nine of ten, but about one magnetic run in fifty ended in another state."}, "notes": ["A learned potential took the relaxation's first steps, and DFT finished it. No distortion of lower symmetry was looked for, except any that an order of spins or orbitals brings, so the crystal may be unstable against one.", "The values with spin–orbit coupling rest on a further run, with no atom moved and the spins started along c. All the others leave it out. In our tests on six compounds, our DFT code and VASP differed by 0.01 eV per atom on average in the coupling's effect on the formation energy.", "The hull is built from a list of measured and predicted phases of these elements, in the same method. Most of those were relaxed by a learned potential and then loosely by DFT, which in a few left the potential's cell as it was.", "In our tests the cohesive energies of 22 transition metals missed by 0.4 eV per atom on average, and a compound carries its elements' errors in proportion.", "The states at the Fermi level are averaged over about 0.1 eV.", "A label such as Pt1 counts that element's sites, in the structure's order.", "Our list of phases has no other structure of this formula, so none was compared.", "r²SCAN puts the magnetic metals Cr, Fe and Co too low in energy beside many of their compounds, so one that has been made can seem unstable, most of all where that element is among its competing phases. In our tests, the formation energies of CoSb, Co₂P, Zr₂Co, HfCo₂, FeGe, FeSi and Cr₃Si lay about 0.1 to 0.2 eV per atom above measured ones, but those of Pt's alloys with Cr or Fe (CrPt₃, FePt, FePt₃ and Fe₃Pt) lay about as far below.", "r²SCAN can give a metal moments that are too large, or that the real one lacks, and can choose the wrong order."], "structure": {"cell": {"a": 3.964, "c": 11.932}, "sites": [["Co", "1a", 0, 0, 0], ["Pt", "1c", 0.5, 0.5, 0], ["Pt", "2e", 0, 0.5, 0.5], ["Pt", "2h", 0.5, 0.5, 0.329], ["Pt", "4i", 0, 0.5, 0.1564], ["In", "2g", 0, 0, 0.3293]], "relaxed_in": "r²SCAN", "before_relaxation": {"source": "a calculated one from the Alexandria database", "space_group": "P4/mmm", "cell": {"a": 4, "c": 11.988}, "sites": [["Co", "1a", 0, 0, 0], ["Pt", "1c", 0.5, 0.5, 0], ["Pt", "2e", 0, 0.5, 0.5], ["Pt", "2h", 0.5, 0.5, 0.3284], ["Pt", "4i", 0, 0.5, 0.1554], ["In", "2g", 0, 0, 0.3288]]}}, "values": {"formation_energy_eV_per_atom": -0.323, "energy_above_hull_meV_per_atom": 9, "cohesive_energy_eV_per_atom": 5.38, "band_gap_eV": 0.0, "states_at_fermi_level_per_eV_per_atom": 0.75, "unenhanced_sommerfeld_coefficient_mJ_per_K2_per_mol_of_atoms": 1.77, "density_g_per_cm3": 18.11, "volume_Å3_per_atom": 15.62, "magnetic_order": "ferromagnetic", "kind_of_order_is_decided_in_this_method": true, "net_moment_μB_per_formula_unit": 3.38, "formation_energy_with_spin_orbit_eV_per_atom": -0.296, "band_gap_with_spin_orbit_eV": 0.0, "states_at_fermi_level_with_spin_orbit_per_eV_per_atom": 0.74, "dimensions_of_bonding": 3, "is_polar": false, "nearest_neighbours_Å": {"Co–Pt": 2.72, "Pt–Pt": 2.72, "Pt–In": 2.8}, "neighbours": {"Co": "12 Pt (8 at 2.72 and 4 at 2.80 Å) [cuboctahedron]", "Pt1": "8 Pt at 2.72 Å and 4 Co at 2.80 Å [cuboctahedron]", "Pt2": "8 Pt (4 at 2.80 and 4 at 2.84 Å) and 4 In at 2.84 Å [cuboctahedron]", "Pt3": "4 In at 2.80 Å and 8 Pt (4 at 2.84 and 4 at 2.86 Å) [cuboctahedron]", "Pt4": "2 Co at 2.72 Å, 8 Pt (2 at 2.72, 4 at 2.80 and 2 at 2.86 Å) and 2 In at 2.86 Å [cuboctahedron]", "In": "12 Pt (4 at 2.80, 4 at 2.84 and 4 at 2.86 Å) [cuboctahedron]"}, "shortest_distances_of_other_pairs_Å": {"Co–In": 3.93, "Co–Co": 3.96, "In–In": 3.96}, "lowest_mixture_of_other_formulas": [{"formula": "Pt3In", "space_group": "Pm-3m", "share_of_atoms": 0.667, "formation_energy_eV_per_atom": -0.433, "structure_is_from": "the Materials Project"}, {"formula": "Co2Pt7", "space_group": "Fmmm", "share_of_atoms": 0.25, "formation_energy_eV_per_atom": -0.123, "structure_is_by_analogy": true}, {"formula": "CoPt2", "space_group": "I4/mmm", "share_of_atoms": 0.083, "formation_energy_eV_per_atom": -0.152, "structure_is_from": "Alexandria"}], "energy_above_that_mixture_meV_per_atom": 9}, "notes_on_the_results": {"notes": ["The formation energy is relative to ferromagnetic fcc Co (lower in r²SCAN than its usual form), fcc Pt and tetragonal In.", "The relaxed crystal is itself among the listed phases, one from Alexandria."]}, "run_times": {"relaxation_and_ground_state": ["The learned potential PET-OMat, first guess at the structure, which DFT may not use (12 atoms): 8 s on 4 vCPUs (AMD EPYC).", "Our DFT code, r²SCAN single point, 4 runs (12 atoms): from 11 s (50 k-points, spin-polarised) to 29 s (324 k-points, spin-polarised, light settings) on 4 vCPUs, summing to 79 s.", "Our DFT code, r²SCAN single point, 9 runs (spin-polarised): from 12 s (24 atoms, 128 k-points, light settings) to 44 s (24 atoms, 324 k-points) on 16 vCPUs (AMD EPYC), summing to 4.1 min.", "Our DFT code, r²SCAN relaxation (12 atoms, 196 k-points, spin-polarised, 5 steps): 16 s on 16 vCPUs (AMD EPYC).", "Our DFT code, r²SCAN single point with band energies (12 atoms, 648 k-points, bands at 126 k-points, spin-polarised): 24 s on 16 vCPUs (AMD EPYC).", "Our DFT code, r²SCAN single point with density of states (12 atoms, 150 k-points, 1,200-point k-mesh for the density of states, spin-polarised): 22 s on 16 vCPUs (AMD EPYC).", "Our DFT code, r²SCAN+SOC single point with density of states (12 atoms, 150 k-points, 1,200-point k-mesh for the density of states): 59 s on 16 vCPUs (AMD EPYC).", "Together these used 1.7 vCPU-hours."]}}